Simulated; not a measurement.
{"formula": "Sc2Ni3P4", "space_group": "P-4m2", "property": "optical response and colour of a metal", "method": {"name": "r²SCAN", "program": "dft", "known_error": "In our tests on 21 metals, its reflectance near 633 nm missed the measured one by 4 percentage points in the median, but by 19 to 28 in copper, TiN and AuAl₂, and in an earlier test by 38 in VN."}, "notes": ["The spectrum is that of independent particles, without local fields or spin–orbit coupling. The free electrons' damping isn't calculated, but taken as 0.1 eV. The transitions between bands are smeared by 0.1 eV, and their lifetimes, which would smooth peaks and dips, are left out.", "A reflectance is a flat surface's at normal incidence, and the colour is that of its mirror reflection in daylight. They and ε are means over polarisations. The film is free-standing and has that mean ε, and the sunlight is AM1.5G. The sphere is far smaller than the wavelength, and a value for a range is a mean over photon energy.", "The lowest plasmon is taken as the first energy at which ε₁ rises through zero with an ε₂ under 2, or under 5 if that zero is sharp. The strongest peak of energy loss can lie far higher. Over 8 eV ε₁ often grazes zero, so the plasmon can be many eV wide, and another zero could have counted. Its energy hasn't been tested against measurement."], "structure": {"cell": {"a": 3.696, "c": 9.156}, "sites": [["Sc", "2g", 0, 0.5, 0.2598], ["Ni", "1a", 0, 0, 0], ["Ni", "1b", 0.5, 0.5, 0], ["Ni", "1c", 0.5, 0.5, 0.5], ["P", "2g", 0, 0.5, 0.6258], ["P", "2g", 0, 0.5, 0.8664]], "relaxed_in": "r²SCAN", "starting_structure": "a calculated one, made by putting other elements into a structure from the Materials Project or the Crystallography Open Database and relaxing it with the learned potential PET-OMat"}, "values": {"unscreened_plasma_energy_of_free_electrons_eV": 3.53, "least_unscreened_plasma_energy_over_polarisations_eV": 3.19, "polarisation_of_plasmon_and_onset": "across c", "lowest_plasmon_eV": 19.88, "interband_onset_eV": null, "reflectance_percent": {"450 nm": 47, "550 nm": 49, "633 nm": 49, "650 nm": 49}, "permittivity_at_633_nm": {"ε1": 3.4, "ε2": 17}, "interband_ε2": {"0.5 eV": 26, "0.75 eV": 30, "1 eV": 35, "1.25 eV": 26, "1.5 eV": 20, "2 eV": 17, "3 eV": 12, "5 eV": 8.3}, "colour_CIELAB": {"L*": 75, "a*": -1, "b*": 2, "C*": 2}, "sunlight_absorbed_by_an_opaque_piece_percent": 48, "daylight_through_a_10_nm_film_percent": 27, "width_of_hyperbolic_range_eV": 0.0, "absorption_of_a_small_sphere_in_water_um2_per_um3": {"400 to 700 nm": 16, "700 to 1350 nm": 5.9}, "mean_interband_ε2_from_800_to_2500_nm": 29}, "ground_state": {"method": "r²SCAN", "program": "dft", "energy_above_hull_meV_per_atom": 11, "magnetic_order": "none"}, "notes_on_the_results": {"notes": ["The free electrons' plasma energy is 3.53 eV (3.7 across c and 3.2 along c). The plasmon is given for light polarised across c, where the crystal conducts best. That polarisation's ε₁ first rises through zero at 0.63 eV, but with an ε₂ of 27 that is too damped to count as a plasmon. The lowest zero that is sharp, or has little loss, is the plasmon at 19.88 eV.", "Up to 8 eV, the mean ε₂ of the transitions between bands has a local peak of 40 at 0.9 eV. For light polarised across c, the ε₂ of the transitions between bands is already over 1 at 0.3 eV, the lowest energy that is looked at, so no onset is given. A clear window, in which it stays under 1 just above the plasmon, is looked for only where the plasmon lies under 5 eV.", "At 633 nm, by axis, ε is 5.6 + 16i across c and −1.1 + 20i along c. Depending on the polarisation, it reflects 46% across c and 54% along c, a contrast of 9 points by the unrounded values.", "The absorption of a small sphere of it in water has no strong, clear peak between 0.5 and 5 eV, but rises to 44 μm² per μm³ by 5 eV. The sphere's plasmon needs ε₁ near −3.5 and a small ε₂.", "From 0.99 eV to 2.61 eV, ε₁ is negative for one polarisation and positive for another, and that is the widest of several such stretches. But to count as hyperbolic it has to be larger in size than ε₂ in both, and no such range is 0.05 eV wide. Within that stretch it comes nearest at 1.44 eV, where ε is 2.5 + 18i across c and −2.9 + 30i along c."]}, "run_times": {"this_property": ["r²SCAN single point with independent-particle optics (9 atoms, 486 k-points, 114 bands, k·p interpolation between the k-points): 87 s on 4 vCPUs (AMD EPYC)."]}}